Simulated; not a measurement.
{"formula": "PtCuGa", "space_group": "C2/m", "property": "orbital make-up of the electronic states", "method": {"name": "r²SCAN, with Löwdin's projections of the states", "program": "our DFT code", "known_error": "In our tests on 61 crystals, our DFT code and VASP agreed within 0.05 eV on a centre and 1 point on a share nine times in ten, but another choice of orbitals often changes a share by 10 to 60% of itself, and typically moves a centre by 0.1 eV, or by 0.3 for an early metal's d and 0.7 for a metal's p."}, "notes": ["Our DFT code projects the states on free atoms' orbitals, made orthogonal by Löwdin's method, and our own script averages over energy, so counts and shares are approximate.", "A shell's centre is the mean energy of the middle 80% of its filled states, over all its element's atoms, and its marks are the means around their 10% and 90% points. Its count includes its share of the bonds, so a formally empty shell has one too.", "Energies are from the Fermi level, and states are counted down to −12 eV, or −17 for Ga 4s and Ga 4p. A shell may have gaps between its marks, so its centre is a mean and needn't be a level. Weight in a distant band can pull a mark far out, and the centre too.", "Densities of states are of both spins, and are converged to about 5%, except beside narrow peaks and in dips. Those at the Fermi level are averaged over about 0.1 eV, so beside a steep edge they take in its tail.", "The rest of the states lies in shells that aren't named, such as most elements' outer s, or in no orbital, as between the atoms. Most metals' empty p shells aren't projected on, so their neighbours' counts and shares take in part of that weight.", "These states are calculated without spin–orbit coupling, which would split Pt 5d."], "values": {"filled_shells": {"Pt 5d": {"electrons_per_atom": 9.1, "centre_eV": -3.74, "lower_mark_eV": -5.9, "upper_mark_eV": -1.6}, "Cu 3d": {"electrons_per_atom": 9.7, "centre_eV": -3.04, "lower_mark_eV": -4.5, "upper_mark_eV": -1.9}, "Ga 4s": {"electrons_per_atom": 1.2, "centre_eV": -7.45, "lower_mark_eV": -10.5, "upper_mark_eV": -1.7}, "Ga 4p": {"electrons_per_atom": 2.4, "centre_eV": -4.71, "lower_mark_eV": -8.6, "upper_mark_eV": -1.0}}, "states_at_the_fermi_level_per_eV_per_atom": 0.27, "mean_states_per_eV_per_atom_in_ranges_from_the_fermi_level": {"−1.5 to 0 eV": 0.42, "−0.3 to 0 eV": 0.27, "0 to 0.3 eV": 0.28, "0 to 1.5 eV": 0.28}, "shares_at_the_fermi_level_percent": {"Ga 4p": 32, "Pt 5d": 31, "Cu 3d": 12, "Ga 4s": 7, "the rest": 17}, "states_at_the_fermi_level_per_eV_per_atom_of_its_element": {"Pt 5d": 0.25, "Cu 3d": 0.1, "Ga 4s": 0.058, "Ga 4p": 0.26}}, "structure": {"cell": {"a": 8.935, "b": 3.921, "c": 5.223, "beta": 113.76}, "sites": [["Pt", "4i", 0.1738, 0, 0.1264], ["Cu", "4i", 0.4999, 0, 0.2492], ["Ga", "4i", 0.1628, 0, 0.6082]], "relaxed_in": "r²SCAN", "starting_structure": "a calculated one from the Alexandria database"}, "ground_state": {"method": "r²SCAN", "program": "our DFT code", "energy_above_hull_meV_per_atom": 102, "magnetic_order": "none"}, "notes_on_the_results": {"notes": ["Within 1.5 eV of the Fermi level the density of states, per eV and atom and averaged over about 0.1 eV, is highest (0.84) at the lower end of that range. Within 1.5 eV of the Fermi level it is lowest (0.23) at the upper end of that range."]}, "run_times": {"this_property": ["Our DFT code, r²SCAN single point with density of states (6 atoms, 800 k-points, 5,054-point k-mesh for the density of states): 56 s on 16 vCPUs (Intel Xeon)."]}}